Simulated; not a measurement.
{"formula": "C7H3KN2O6", "space_group": "C2/c", "property": "large polarons", "method": {"name": "r²SCAN+rVV10, by Fröhlich's model and Feynman's solution of it, from the band masses, the Born charges and the vibrations at Γ, with the response to a field in r²SCAN", "program": "dft", "known_error": "In our tests on six simple semiconductors and halides, the electrons' coupling lay within 20% of the value that follows from measurements in five (listed by Devreese, arXiv:cond-mat/0004497) and was half of it in CuCl (whose measured phonon we took from memory), and holes, edges of d or f bands and compounds of Pb, Bi or Po weren't tested."}, "notes": ["Masses are in electron masses, at the polar phonons' energy from each band edge, and α is the Fröhlich coupling. The model leaves out short-range forces, which can trap a carrier whatever its α.", "Here k is in the reciprocal vectors of the cell that is given.", "The remaining notes are on the crystal's structure and ground state.", "The gap in r²SCAN+rVV10 is typically 20 to 30% too narrow, by our tests."], "caution": "Some of these results are doubtful; see the notes after them.", "values": {"electron_frohlich_coupling": null, "electron_polaron_binding_meV": null, "electron_polaron_mass_m_e": null, "hole_frohlich_coupling": null, "hole_polaron_binding_meV": null, "hole_polaron_mass_m_e": null, "mean_longitudinal_polar_phonon_meV": null}, "structure": {"cell": {"a": 9.814, "b": 17.765, "c": 7.04, "beta": 135.28}, "sites": [["K", "4e", 0, 0.0441, 0.25], ["C", "4e", 0, 0.6258, 0.25], ["C", "4e", 0, 0.7844, 0.25], ["C", "4e", 0, 0.8698, 0.25], ["C", "8f", 0.0584, 0.2549, 0.969], ["C", "8f", 0.061, 0.333, 0.9666], ["O", "8f", 0.0264, 0.0984, 0.9332], ["O", "8f", 0.1292, 0.4427, 0.1962], ["O", "8f", 0.2082, 0.3371, 0.4066], ["N", "8f", 0.137, 0.3739, 0.2058], ["H", "4e", 0, 0.5649, 0.25], ["H", "8f", 0.1038, 0.2246, 0.1397]], "relaxed_in": "r²SCAN+rVV10", "starting_structure": "a measured one from the Crystallography Open Database"}, "ground_state": {"method": "r²SCAN+rVV10", "program": "dft", "energy_above_hull_meV_per_atom": 507, "magnetic_order": "none"}, "notes_on_the_results": {"notes": ["A polar vibration is so soft that the coupling depends on small errors in the forces. The lowest polar one lies at 23 cm⁻¹, and its kinetic energy is 69% O, 11% N and 10% K. Adding (2.5 meV)² to the square of each vibration's energy changes the coupling by more than our limit of 8%.", "ε∞ is 2.76 and ε₀ is 4.17, and 1/ε∞ − 1/ε₀, as a mean over directions, is 0.128. The longitudinal polar modes that screen most lie between 3 and 169 meV. One mean stands for them only roughly. Of all this, only ε∞ counts as a value.", "Electrons, at the zone-boundary point k = (0, 1, 0): the conductivity mass is 3.9, and α uses ⟨√m⟩² = 5.7. Summed over the polar modes, α is 8.23, and with a mean phonon of 24 meV the length √(ħ/2mω) is 5.2 Å. The polaron is bound by 246 meV, and its mass is 1200. With the band's anisotropy, the coupling is taken to add to the polaron's mass as α = 12.16 would in a round band. By direction and band, the masses run from about 1.6 to 93 or more, so one mass stands for them only roughly. The polaron's binding and mass are unsure, since so strongly coupled a carrier may well trap itself and hop, which a large polaron's model doesn't describe. None of these numbers for the electrons counts as a value, since they rest on that soft vibration.", "Holes, at the zone-boundary point k = (0, 1, 0): the conductivity mass is 30, and α uses ⟨√m⟩² = 39. Summed over the polar modes, α is 24.02, and with a mean phonon of 23 meV the length √(ħ/2mω) is 2.1 Å. The polaron is bound by 1450 meV, and its mass is 460000. With the band's anisotropy, the coupling is taken to add to the polaron's mass as α = 30.12 would in a round band. By direction and band, the masses run from about 11 to 90 or more, so one mass stands for them only roughly. The polaron's binding and mass are unsure, since so strongly coupled a carrier may well trap itself and hop, which a large polaron's model doesn't describe. None of these numbers for the holes counts as a value, since they rest on that soft vibration.", "The lowest vibration at Γ, at 23 cm⁻¹, is too near zero to tell whether the crystal would distort.", "The remaining notes are on the crystal's structure and ground state.", "Its volume ends 7% smaller than in the measured structure from which it began."]}, "run_times": {"this_property": ["r²SCAN+rVV10 finite-difference Γ-point phonons with their ground state (38 atoms, 32 k-points): 14 min on 16 vCPUs (Intel Xeon).", "r²SCAN DFPT permittivity and Born charges with their ground state (38 atoms, 32 k-points, further k-points of its own for the field's response): 44 s on 16 vCPUs (AMD EPYC).", "r²SCAN+rVV10 single point with band energies (38 atoms, 24 k-points, bands at 105 k-points): 37 s on 16 vCPUs (Intel Xeon).", "Together these used 4.2 vCPU-hours."]}}